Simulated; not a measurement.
{"formula": "Co3Pd", "space_group": "P6_3/mmc", "property": "optical response and colour of a metal", "method": {"name": "r²SCAN", "program": "dft", "known_error": "In our tests on 21 metals, its reflectance near 633 nm missed the measured one by 4 percentage points in the median, but by 19 to 28 in copper, TiN and AuAl₂, and in an earlier test by 38 in VN."}, "notes": ["The spectrum is that of independent particles, without local fields or spin–orbit coupling. The free electrons' damping isn't calculated, but taken as 0.1 eV. The transitions between bands are smeared by 0.1 eV, and their lifetimes, which would smooth peaks and dips, are left out.", "A reflectance is a flat surface's at normal incidence, and the colour is that of its mirror reflection in daylight. They and ε are means over polarisations. The film is free-standing and has that mean ε, and the sunlight is AM1.5G. The sphere is far smaller than the wavelength, and a value for a range is a mean over photon energy.", "These are the figures of the magnetic order that is given, and can change much with that order. The plasma energy and colour can be far off if the moments are false.", "The lowest plasmon is taken as the first energy at which ε₁ rises through zero with an ε₂ under 2, or under 5 if that zero is sharp.", "The remaining notes are on the crystal's structure and ground state.", "r²SCAN puts the magnetic metals Cr, Fe and Co too low in energy beside many of their compounds, so one that has been made can seem unstable, most of all where that element is among its competing phases.", "r²SCAN can give a metal moments that are too large, or that the real one lacks, and can choose the wrong order."], "caution": "The crystal's structure or ground state is in some doubt; see the notes after the results.", "structure": {"cell": {"a": 5.172, "c": 4.106}, "sites": [["Co", "6h", 0.8434, 0.6868, 0.25], ["Pd", "2c", "1/3", "2/3", 0.25]], "relaxed_in": "r²SCAN", "starting_structure": "a calculated one from the Open Quantum Materials Database"}, "values": {"unscreened_plasma_energy_of_free_electrons_eV": 6.05, "least_unscreened_plasma_energy_over_polarisations_eV": 5.92, "polarisation_of_plasmon_and_onset": "none, as they are those of the mean ε", "lowest_plasmon_eV": null, "interband_onset_eV": null, "reflectance_percent": {"450 nm": 68, "550 nm": 70, "633 nm": 70, "650 nm": 69}, "permittivity_at_633_nm": {"ε1": -15, "ε2": 37}, "interband_ε2": {"0.5 eV": 52, "0.75 eV": 35, "1 eV": 32, "1.25 eV": 42, "1.5 eV": 37, "2 eV": 34, "3 eV": 12, "5 eV": 6.5}, "plasmonic_quality_−ε1/ε2_at_633_nm": 0.4, "colour_CIELAB": {"L*": 87, "a*": -1, "b*": 2, "C*": 2}, "sunlight_absorbed_by_an_opaque_piece_percent": 31, "daylight_through_a_10_nm_film_percent": 14, "width_of_hyperbolic_range_eV": 0.0, "absorption_of_a_small_sphere_in_water_um2_per_um3": {"400 to 700 nm": 11, "700 to 1350 nm": 3.6}, "mean_interband_ε2_from_800_to_2500_nm": 38}, "ground_state": {"method": "r²SCAN", "program": "dft", "energy_above_hull_meV_per_atom": 24, "magnetic_order": "ferromagnetic"}, "notes_on_the_results": {"notes": ["The free electrons' plasma energy is 6.05 eV (5.9 across c and 6.3 along c). The mean ε₁ first rises through zero at 8.84 eV, but with an ε₂ of 2.2 that is too damped to count as a plasmon. With such a loss a zero counts only if its width is under a fifth of its energy, and this one's width is 4.65 eV. The mean ε has no plasmon up to 24 eV.", "Up to 8 eV, the mean ε₂ of the transitions between bands has a local peak of 41 at 1.3 eV. It is already over 1 at 0.3 eV, the lowest energy that is looked at, so no onset is given.", "At 633 nm, depending on the polarisation, it reflects 72% across c and 67% along c, a contrast of 4 points by the unrounded values.", "The absorption of a small sphere of it in water has no strong, clear peak between 0.5 and 5 eV, but rises to 82 μm² per μm³ by 5 eV. The sphere's plasmon needs ε₁ near −3.5 and a small ε₂.", "The remaining notes are on the crystal's structure and ground state.", "Learned potentials relaxed some other structures of this formula and put them higher, and DFT didn't calculate them, so one may still be lower."]}, "run_times": {"this_property": ["r²SCAN single point with independent-particle optics (8 atoms, 1,200 k-points, 72 empty bands, spin-polarised): 75 min on 4 vCPUs (AMD EPYC)."]}}